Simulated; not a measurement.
{"formula": "Li3Ni2OsO6", "space_group": "C2/m", "property": "electric field gradients and quadrupole couplings", "method": {"name": "r²SCAN+U (U = 2.4 eV on Ni)", "program": "our DFT code", "known_error": "These runs use our DFT code's usual PAW data, as the ground state did."}, "notes": ["The gradients are for atoms at rest. Vzz is the tensor's principal value of largest size. A coupling is the size of eQVzz/h, for the isotope's tabulated quadrupole moment Q (Stone, IAEA, INDC(NDS)-0833, 2021). A site's number counts its element's sites in the structure's order.", "Spin–orbit coupling is left out, which can move the gradients at and beside Os. In our tests it moved some heavy elements' by next to nothing, and Bi's in Bi₂Se₃ by over half.", "We haven't compared a gradient at Os with measurement, so the known error doesn't cover it.", "The gradients are those of the magnetic state, whose order, uneven filling of the orbitals or slight distortion can give a site a gradient or an asymmetry that the structure's symmetry forbids. Where it makes a site's atoms differ, the largest is given. An NQR line leaves out the hyperfine field of that order, which would split it.", "The gradient at Os depends on how its open d shell is filled, which spin–orbit coupling, left out here, can change. In our tests on four salts of Fe with nearly degenerate d orbitals, the splittings were mostly 1.6 to 3 times too large.", "The remaining notes are on the crystal's structure and ground state.", "With spin–orbit coupling a gap in r²SCAN+U is usually too narrow, so it needn't be nearer the real one than the gap without.", "The magnetic orders were compared without spin–orbit coupling, which is strong on Os, and can change which is lowest.", "r²SCAN+U can choose the wrong magnetic order, or give one to a crystal that really has none."], "caution": "Some of these results are doubtful; see the notes after them.", "values": {"sites": {"Li1": {"Vzz_1e21_V_per_m2": 0.082, "asymmetry": 0.5, "isotope": "7Li", "quadrupole_coupling_size_MHz": 0.079, "highest_NQR_line_MHz": 0.041}, "Li2": {"Vzz_1e21_V_per_m2": 0.048, "asymmetry": 0.86, "isotope": "7Li", "quadrupole_coupling_size_MHz": 0.046, "highest_NQR_line_MHz": 0.026}, "Ni": {"Vzz_1e21_V_per_m2": 0.75, "asymmetry": 0.49, "isotope": "61Ni", "quadrupole_coupling_size_MHz": 2.94, "highest_NQR_line_MHz": 1.53}, "Os": {"Vzz_1e21_V_per_m2": -3.81, "asymmetry": 0.88, "Vzz_axis": "at 19° to its shortest bond (to O)", "isotope": "189Os", "quadrupole_coupling_size_MHz": 79.2, "highest_NQR_line_MHz": 44.5}, "O1": {"Vzz_1e21_V_per_m2": 3.93, "asymmetry": 0.36, "isotope": "17O", "quadrupole_coupling_size_MHz": 2.43, "highest_NQR_line_MHz": 0.712}, "O2": {"Vzz_1e21_V_per_m2": 4.1, "asymmetry": 0.22, "isotope": "17O", "quadrupole_coupling_size_MHz": 2.54, "highest_NQR_line_MHz": 0.755}}}, "structure": {"cell": {"a": 5.156, "b": 8.912, "c": 5.083, "beta": 109.95}, "sites": [["Li", "2a", 0, 0, 0], ["Li", "4g", 0, 0.3294, 0], ["Ni", "4h", 0, 0.1666, 0.5], ["Os", "2d", 0, 0.5, 0.5], ["O", "4i", 0.2587, 0, 0.7288], ["O", "8j", 0.2369, 0.3409, 0.733]], "relaxed_in": "r²SCAN+U (U = 2.4 eV on Ni)", "starting_structure": "a calculated one from the Alexandria database"}, "ground_state": {"method": "r²SCAN+U", "program": "our DFT code", "energy_above_hull_meV_per_atom": 1, "magnetic_order": "antiferromagnetic"}, "notes_on_the_results": {"notes": ["By Löwdin's projections in our DFT code, Os's d orbitals hold 5.75 electrons, and dxy + dx²−y² − (dxz + dyz)/2 − dz² is 0.00, with z along the axis of Vzz. These counts move charge from anions to cations, so they compare only between sites with like neighbours, and to about 0.03 electron. A positive imbalance makes Vzz more positive, but uneven p orbitals, which aren't counted, often outweigh it.", "The gradient at Ni is less sure than the known error says. In our repeats of gradients over 0.3 × 10²¹ V/m² that passed our other checks, our DFT code's and VASP's sizes differed by over a quarter at 17 of 48 sites of Ni, against 4% of the sites of most other elements.", "Where the asymmetry is near 1, Vzz's sign and axis say little.", "The remaining notes are on the crystal's structure and ground state.", "The crystal has moments on Os, which has no U, and in our tests on such compounds the gap in r²SCAN+U was typically a third of HSE06's."]}, "run_times": {"this_property": ["Our DFT code, r²SCAN+U single point with electric field gradients (24 atoms, 225 k-points, spin-polarised): 49 s on 16 vCPUs (Intel Xeon).", "Our DFT code, r²SCAN+U single point (24 atoms, 225 k-points, spin-polarised): 36 s on 16 vCPUs (Intel Xeon).", "Together these used 23 vCPU-minutes."]}}